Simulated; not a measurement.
{"material": "amorphous Al₁O₀.₃₃N₀.₇₈ on 4H-SiC", "family": "amorphous insulators on GaN and silicon carbide", "design": {"channel": "4H-SiC", "host": "Al", "guest": null, "share": 0.4, "nitrogen": 0.7}, "what": "one periodic stack of amorphous Al₁O₀.₃₃N₀.₇₈ and 4H-SiC(0001), with two interfaces", "formula": "Al63C120H24N55O24Si120", "method": "Quenched from the melt with the learned potential PET-MAD, and partly relaxed in r²SCAN with the channel's inner planes held. The barriers use this stack's line-up, HSE06 edges for the channel, and dielectric-dependent PBE0 edges for the vibrating glass. The channel is two mirrored halves, whose backs are capped with hydrogen and face each other across a gap.", "check_against_measurements": {"summary": "Barriers for holes were compared with 18 photoemission values from three groups, mostly of simple oxides on GaN. A change of insulator within one group's values was 0.63 eV off, against 1.03 eV for predicting no change, but among the metal oxides alone it was hardly better than predicting no change. Barriers for electrons failed the same check (1.6 eV off, no better than no change), and oxynitrides, the interface's own dipole and the other properties are unchecked.", "properties": {"barrier for holes": {"bar": "missed, with an error in a change of 0.63 eV, where 0.5 was allowed and predicting no change gives 1.03", "least_change_taken_as_resolved": "0.65 eV"}}, "failed": {"barrier for electrons": "an error in a change of 1.63 eV, against a bar of 0.50 and 1.60 for predicting no change"}}, "known_limit": "Against 12 measured cases on GaN and SiC, ten of this method's conduction edges were within about 0.8 eV, as often high as low. MgO's was about 3 eV too low, and that of an oxide of Al and Ti 1.5 eV too high. So a change in the barrier for electrons between insulators was no better than predicting none.", "caveats": ["By our own rule, a cell is partly crystallised if its cations' strongest Bragg peak is over half a perfect crystal's. Glassy ones have 0.15 to 0.4 of it, and some lie between.", "The hybrid's gaps of these glasses can miss those of real films by about 2 eV either way. Silica's is 9.9 eV against a measured 8.9 (Afanas'ev and Stesmans, 2000), and MgO's barriers on GaN are 2.3 eV for holes and 0.1 for electrons, against a measured 1.2 and 2.8 (Supardan and colleagues, 2019)."], "quench_ps": 13.8, "partly_crystallised": false, "strongest_bragg_peak_of_the_cations": 0.317, "barriers_ev": {"electrons": 0.599, "holes": 0.628}, "r2scan_gap_at_one_k_point_ev": 2.347, "largest_force_left_ev_angstrom": 0.117, "structure_from_learned_potential": {"lattice_angstrom": [[9.228, 5.328, 0.0], [-9.228, 5.328, 0.0], [0.0, 0.0, 45.472]], "sites_fractional": [["Si", 0.0017, 0.5038, 0.6056], ["Si", 0.1656, 0.8366, 0.6025], ["Si", 0.0006, 0.0023, 0.5998], ["Si", 0.1688, 0.3381, 0.6008], ["Si", 0.337, 0.6753, 0.6027], ["Si", 0.3295, 0.1713, 0.6025], ["Si", 0.4978, 0.5026, 0.6026], ["Si", 0.6638, 0.8315, 0.6017], ["Si", 0.5032, 0.0068, 0.6036], ["Si", 0.6675, 0.3361, 0.6055], ["Si", 0.8349, 0.6712, 0.6059], ["Si", 0.8327, 0.168, 0.6031], ["C", 0.167, 0.6696, 0.5895], ["C", 0.3342, 0.0047, 0.5893], ["C", 0.1657, 0.1701, 0.5876], ["C", 0.3336, 0.5057, 0.5885], ["C", 0.5025, 0.8398, 0.5884], ["C", 0.5001, 0.3354, 0.5896], ["C", 0.6669, 0.6675, 0.5891], ["C", 0.8318, 0.001, 0.5889], ["C", 0.6688, 0.1716, 0.5898], ["C", 0.8338, 0.5031, 0.591], ["C", 0.9986, 0.8347, 0.5886], ["C", 0.9994, 0.3355, 0.5896], ["Si", 0.1663, 0.6669, 0.5478], ["Si", 0.3338, 0.0008, 0.5476], ["Si", 0.1669, 0.1672, 0.5465], ["Si", 0.3335, 0.5014, 0.5471], ["Si", 0.5003, 0.8346, 0.5472], ["Si", 0.5007, 0.3336, 0.5478], ["Si", 0.667, 0.6663, 0.5476], ["Si", 0.8326, 0.0001, 0.547], ["Si", 0.667, 0.168, 0.5478], ["Si", 0.8332, 0.5005, 0.5487], ["Si", 0.9992, 0.8324, 0.5472], ["Si", 0.9994, 0.3341, 0.5476], ["C", 0.1667, 0.5, 0.5336], ["C", 0.3333, 0.8333, 0.5336], ["C", 0.1667, 1.0, 0.5336], ["C", 0.3333, 0.3333, 0.5336], ["C", 0.5, 0.6667, 0.5336], ["C", 0.5, 0.1667, 0.5336], ["C", 0.6667, 0.5, 0.5336], ["C", 0.8333, 0.8333, 0.5336], ["C", 0.6667, 1.0, 0.5336], ["C", 0.8333, 0.3333, 0.5336], ["C", 0.0, 0.6667, 0.5336], ["C", 0.0, 0.1667, 0.5336], ["Si", 0.1667, 0.5, 0.4919], ["Si", 0.3333, 0.8333, 0.4919], ["Si", 0.1667, 1.0, 0.4919], ["Si", 0.3333, 0.3333, 0.4919], ["Si", 0.5, 0.6667, 0.4919], ["Si", 0.5, 0.1667, 0.4919], ["Si", 0.6667, 0.5, 0.4919], ["Si", 0.8333, 0.8333, 0.4919], ["Si", 0.6667, 1.0, 0.4919], ["Si", 0.8333, 0.3333, 0.4919], ["Si", 0.0, 0.6667, 0.4919], ["Si", 0.0, 0.1667, 0.4919], ["C", 0.1667, 0.6667, 0.4781], ["C", 0.3333, 0.0, 0.4781], ["C", 0.1667, 0.1667, 0.4781], ["C", 0.3333, 0.5, 0.4781], ["C", 0.5, 0.8333, 0.4781], ["C", 0.5, 0.3333, 0.4781], ["C", 0.6667, 0.6667, 0.4781], ["C", 0.8333, 0.0, 0.4781], ["C", 0.6667, 0.1667, 0.4781], ["C", 0.8333, 0.5, 0.4781], ["C", 0.0, 0.8333, 0.4781], ["C", 0.0, 0.3333, 0.4781], ["Si", 0.1667, 0.6667, 0.4365], ["Si", 0.3333, 0.0, 0.4365], ["Si", 0.1667, 0.1667, 0.4365], ["Si", 0.3333, 0.5, 0.4365], ["Si", 0.5, 0.8333, 0.4365], ["Si", 0.5, 0.3333, 0.4365], ["Si", 0.6667, 0.6667, 0.4365], ["Si", 0.8333, 0.0, 0.4365], ["Si", 0.6667, 0.1667, 0.4365], ["Si", 0.8333, 0.5, 0.4365], ["Si", 0.0, 0.8333, 0.4365], ["Si", 0.0, 0.3333, 0.4365], ["C", 1.0, 0.5, 0.4228], ["C", 0.1667, 0.8333, 0.4228], ["C", 0.0, 0.0, 0.4228], ["C", 0.1667, 0.3333, 0.4228], ["C", 0.3333, 0.6667, 0.4228], ["C", 0.3333, 0.1667, 0.4228], ["C", 0.5, 0.5, 0.4228], ["C", 0.6667, 0.8333, 0.4228], ["C", 0.5, 1.0, 0.4228], ["C", 0.6667, 0.3333, 0.4228], ["C", 0.8333, 0.6667, 0.4228], ["C", 0.8333, 0.1667, 0.4228], ["Si", 1.0, 0.5, 0.3812], ["Si", 0.1667, 0.8333, 0.3812], ["Si", 0.0, 0.0, 0.3812], ["Si", 0.1667, 0.3333, 0.3812], ["Si", 0.3333, 0.6667, 0.3812], ["Si", 0.3333, 0.1667, 0.3812], ["Si", 0.5, 0.5, 0.3812], ["Si", 0.6667, 0.8333, 0.3812], ["Si", 0.5, 1.0, 0.3812], ["Si", 0.6667, 0.3333, 0.3812], ["Si", 0.8333, 0.6667, 0.3812], ["Si", 0.8333, 0.1667, 0.3812], ["C", 0.1667, 0.6667, 0.3673], ["C", 0.3333, 0.0, 0.3673], ["C", 0.1667, 0.1667, 0.3673], ["C", 0.3333, 0.5, 0.3673], ["C", 0.5, 0.8333, 0.3673], ["C", 0.5, 0.3333, 0.3673], ["C", 0.6667, 0.6667, 0.3673], ["C", 0.8333, 0.0, 0.3673], ["C", 0.6667, 0.1667, 0.3673], ["C", 0.8333, 0.5, 0.3673], ["C", 0.0, 0.8333, 0.3673], ["C", 0.0, 0.3333, 0.3673], ["H", 0.1667, 0.6667, 0.3438], ["H", 0.3333, 0.0, 0.3438], ["H", 0.1667, 0.1667, 0.3438], ["H", 0.3333, 0.5, 0.3438], ["H", 0.5, 0.8333, 0.3438], ["H", 0.5, 0.3333, 0.3438], ["H", 0.6667, 0.6667, 0.3438], ["H", 0.8333, 0.0, 0.3438], ["H", 0.6667, 0.1667, 0.3438], ["H", 0.8333, 0.5, 0.3438], ["H", 0.0, 0.8333, 0.3438], ["H", 0.0, 0.3333, 0.3438], ["Si", 0.0037, 0.5049, 0.0004], ["Si", 0.1698, 0.8396, 0.9994], ["Si", 0.0015, 0.0032, 0.9991], ["Si", 0.1732, 0.3388, 0.9961], ["Si", 0.3346, 0.6714, 0.0004], ["Si", 0.3341, 0.1691, 0.0003], ["Si", 0.5028, 0.505, 0.9993], ["Si", 0.6697, 0.8393, 0.0009], ["Si", 0.5021, 0.0051, 0.0002], ["Si", 0.6668, 0.3348, 0.0009], ["Si", 0.8344, 0.6723, 0.0019], ["Si", 0.8378, 0.1712, 0.999], ["C", 0.1684, 0.6706, 0.014], ["C", 0.3361, 0.0044, 0.0143], ["C", 0.1687, 0.1718, 0.013], ["C", 0.3346, 0.5038, 0.0125], ["C", 0.501, 0.8371, 0.0138], ["C", 0.5011, 0.3365, 0.014], ["C", 0.6677, 0.6715, 0.0145], ["C", 0.8355, 0.0048, 0.014], ["C", 0.6702, 0.1698, 0.0137], ["C", 0.8349, 0.5029, 0.0139], ["C", 0.002, 0.8371, 0.0139], ["C", 0.0052, 0.3373, 0.0124], ["Si", 0.1669, 0.6672, 0.0554], ["Si", 0.3337, 0.0008, 0.0555], ["Si", 0.167, 0.168, 0.0548], ["Si", 0.3329, 0.4999, 0.0547], ["Si", 0.5, 0.8339, 0.0555], ["Si", 0.4999, 0.3337, 0.0554], ["Si", 0.6666, 0.6674, 0.0557], ["Si", 0.8339, 0.0011, 0.0553], ["Si", 0.6673, 0.167, 0.0554], ["Si", 0.8336, 0.5003, 0.0556], ["Si", 0.0006, 0.8344, 0.0553], ["Si", 0.0014, 0.3336, 0.0547], ["C", 0.1667, 0.5, 0.0691], ["C", 0.3333, 0.8333, 0.0691], ["C", 0.1667, 1.0, 0.0691], ["C", 0.3333, 0.3333, 0.0691], ["C", 0.5, 0.6667, 0.0691], ["C", 0.5, 0.1667, 0.0691], ["C", 0.6667, 0.5, 0.0691], ["C", 0.8333, 0.8333, 0.0691], ["C", 0.6667, 1.0, 0.0691], ["C", 0.8333, 0.3333, 0.0691], ["C", 0.0, 0.6667, 0.0691], ["C", 0.0, 0.1667, 0.0691], ["Si", 0.1667, 0.5, 0.1107], ["Si", 0.3333, 0.8333, 0.1107], ["Si", 0.1667, 1.0, 0.1107], ["Si", 0.3333, 0.3333, 0.1107], ["Si", 0.5, 0.6667, 0.1107], ["Si", 0.5, 0.1667, 0.1107], ["Si", 0.6667, 0.5, 0.1107], ["Si", 0.8333, 0.8333, 0.1107], ["Si", 0.6667, 1.0, 0.1107], ["Si", 0.8333, 0.3333, 0.1107], ["Si", 0.0, 0.6667, 0.1107], ["Si", 0.0, 0.1667, 0.1107], ["C", 0.1667, 0.6667, 0.1246], ["C", 0.3333, 0.0, 0.1246], ["C", 0.1667, 0.1667, 0.1246], ["C", 0.3333, 0.5, 0.1246], ["C", 0.5, 0.8333, 0.1246], ["C", 0.5, 0.3333, 0.1246], ["C", 0.6667, 0.6667, 0.1246], ["C", 0.8333, 0.0, 0.1246], ["C", 0.6667, 0.1667, 0.1246], ["C", 0.8333, 0.5, 0.1246], ["C", 0.0, 0.8333, 0.1246], ["C", 0.0, 0.3333, 0.1246], ["Si", 0.1667, 0.6667, 0.1661], ["Si", 0.3333, 0.0, 0.1661], ["Si", 0.1667, 0.1667, 0.1661], ["Si", 0.3333, 0.5, 0.1661], ["Si", 0.5, 0.8333, 0.1661], ["Si", 0.5, 0.3333, 0.1661], ["Si", 0.6667, 0.6667, 0.1661], ["Si", 0.8333, 0.0, 0.1661], ["Si", 0.6667, 0.1667, 0.1661], ["Si", 0.8333, 0.5, 0.1661], ["Si", 0.0, 0.8333, 0.1661], ["Si", 0.0, 0.3333, 0.1661], ["C", 1.0, 0.5, 0.1798], ["C", 0.1667, 0.8333, 0.1798], ["C", 0.0, 0.0, 0.1798], ["C", 0.1667, 0.3333, 0.1798], ["C", 0.3333, 0.6667, 0.1798], ["C", 0.3333, 0.1667, 0.1798], ["C", 0.5, 0.5, 0.1798], ["C", 0.6667, 0.8333, 0.1798], ["C", 0.5, 1.0, 0.1798], ["C", 0.6667, 0.3333, 0.1798], ["C", 0.8333, 0.6667, 0.1798], ["C", 0.8333, 0.1667, 0.1798], ["Si", 1.0, 0.5, 0.2215], ["Si", 0.1667, 0.8333, 0.2215], ["Si", 0.0, 0.0, 0.2215], ["Si", 0.1667, 0.3333, 0.2215], ["Si", 0.3333, 0.6667, 0.2215], ["Si", 0.3333, 0.1667, 0.2215], ["Si", 0.5, 0.5, 0.2215], ["Si", 0.6667, 0.8333, 0.2215], ["Si", 0.5, 1.0, 0.2215], ["Si", 0.6667, 0.3333, 0.2215], ["Si", 0.8333, 0.6667, 0.2215], ["Si", 0.8333, 0.1667, 0.2215], ["C", 0.1667, 0.6667, 0.2354], ["C", 0.3333, 0.0, 0.2354], ["C", 0.1667, 0.1667, 0.2354], ["C", 0.3333, 0.5, 0.2354], ["C", 0.5, 0.8333, 0.2354], ["C", 0.5, 0.3333, 0.2354], ["C", 0.6667, 0.6667, 0.2354], ["C", 0.8333, 0.0, 0.2354], ["C", 0.6667, 0.1667, 0.2354], ["C", 0.8333, 0.5, 0.2354], ["C", 0.0, 0.8333, 0.2354], ["C", 0.0, 0.3333, 0.2354], ["H", 0.1667, 0.6667, 0.2589], ["H", 0.3333, 0.0, 0.2589], ["H", 0.1667, 0.1667, 0.2589], ["H", 0.3333, 0.5, 0.2589], ["H", 0.5, 0.8333, 0.2589], ["H", 0.5, 0.3333, 0.2589], ["H", 0.6667, 0.6667, 0.2589], ["H", 0.8333, 0.0, 0.2589], ["H", 0.6667, 0.1667, 0.2589], ["H", 0.8333, 0.5, 0.2589], ["H", 0.0, 0.8333, 0.2589], ["H", 0.0, 0.3333, 0.2589], ["Al", 0.0193, 0.8055, 0.7751], ["Al", 0.44, 0.5295, 0.8547], ["N", 0.1767, 0.6971, 0.907], ["N", 0.3348, 0.1684, 0.9615], ["Al", 0.0067, 0.3466, 0.9433], ["N", 0.9972, 0.0071, 0.9622], ["Al", 0.1679, 0.6837, 0.9463], ["N", 0.9402, 0.6651, 0.6993], ["N", 0.6726, 0.0333, 0.8583], ["Al", 0.8278, 0.7376, 0.6834], ["N", 0.6684, 0.3344, 0.9619], ["Al", 0.4324, 0.7191, 0.7681], ["N", 0.6355, 0.6042, 0.6896], ["O", 0.8561, 0.93, 0.6879], ["O", 0.3407, 0.5573, 0.6845], ["N", 0.6497, 0.324, 0.6448], ["Al", 0.1964, 0.5164, 0.8147], ["N", 0.9829, 0.3762, 0.9047], ["N", 0.5084, 0.8444, 0.9072], ["Al", 0.1214, 0.8178, 0.7125], ["O", 0.524, 0.86, 0.7995], ["Al", 0.5731, 0.2932, 0.7722], ["N", 0.8387, 0.6773, 0.7572], ["O", 0.3638, 0.706, 0.6381], ["Al", 0.1772, 0.8245, 0.8777], ["Al", 0.2216, 0.4116, 0.709], ["Al", 0.9521, 0.5294, 0.8917], ["Al", 0.8324, 0.5343, 0.7316], ["N", 0.1346, 0.0031, 0.6965], ["Al", 0.0077, 0.0733, 0.881], ["N", 0.6753, 0.6926, 0.9078], ["N", 0.0112, 0.4973, 0.6431], ["Al", 0.8405, 0.077, 0.8358], ["Al", 0.0441, 0.659, 0.6646], ["O", 0.5567, 0.736, 0.8542], ["Al", 0.1153, 0.5873, 0.7569], ["N", 0.7299, 0.9148, 0.7541], ["Al", 0.1501, 0.9977, 0.6558], ["O", 0.8181, 0.6579, 0.9651], ["Al", 0.6059, 0.2008, 0.7223], ["N", 0.9842, 0.2112, 0.8599], ["Al", 0.3182, 0.1483, 0.7101], ["O", 0.8491, 0.9993, 0.9069], ["O", 0.4138, 0.2999, 0.7854], ["O", 0.4725, 0.1927, 0.8543], ["N", 0.4673, 0.1359, 0.6941], ["Al", 0.7095, 0.7135, 0.839], ["Al", 0.524, 0.4794, 0.7203], ["O", 0.0126, 0.4648, 0.8038], ["N", 0.1817, 0.1815, 0.9048], ["Al", 0.1582, 0.1519, 0.9457], ["Al", 0.6501, 0.5216, 0.8952], ["Al", 0.6836, 0.1517, 0.6648], ["N", 0.0526, 0.9938, 0.79], ["Al", 0.1125, 0.3962, 0.8742], ["Al", 0.3366, 0.0038, 0.9463], ["N", 0.17, 0.3336, 0.9565], ["Al", 0.515, 0.6672, 0.6661], ["Al", 0.9774, 0.5617, 0.8357], ["Al", 0.9221, 0.2657, 0.7232], ["N", 0.3424, 0.3313, 0.7023], ["Al", 0.6292, 0.9349, 0.7198], ["N", 0.153, 0.7881, 0.7522], ["Al", 0.4631, 0.4902, 0.7914], ["N", 0.1737, 0.9849, 0.8582], ["N", 0.9652, 0.71, 0.8127], ["N", 0.5033, 0.0195, 0.6423], ["O", 0.999, 0.003, 0.6371], ["Al", 0.2538, 0.1169, 0.7821], ["O", 0.3062, 0.0864, 0.7469], ["N", 0.8304, 0.1371, 0.7967], ["N", 0.5072, 0.0084, 0.9612], ["Al", 0.3417, 0.0178, 0.8377], ["O", 0.807, 0.5201, 0.9132], ["N", 0.2283, 0.7621, 0.6889], ["Al", 0.6773, 0.8487, 0.8904], ["N", 0.3094, 0.1738, 0.6414], ["O", 0.6718, 0.8332, 0.6386], ["O", 0.3258, 0.0092, 0.799], ["N", 0.6693, 0.8414, 0.9623], ["N", 0.4426, 0.8474, 0.74], ["N", 0.0124, 0.1715, 0.7413], ["O", 0.3363, 0.6894, 0.9631], ["Al", 0.0158, 0.3358, 0.6551], ["Al", 0.0185, 0.0901, 0.7064], ["Al", 0.3463, 0.1714, 0.888], ["N", 0.4739, 0.3533, 0.9085], ["N", 0.312, 0.5069, 0.8868], ["Al", 0.3451, 0.7089, 0.7082], ["O", 0.1726, 0.3379, 0.6376], ["O", 0.3689, 0.0321, 0.9071], ["N", 0.513, 0.5068, 0.962], ["N", 0.3388, 0.4765, 0.8205], ["N", 0.8333, 0.668, 0.6438], ["O", 0.534, 0.8172, 0.6893], ["N", 0.4941, 0.5853, 0.7535], ["Al", 0.5237, 0.8754, 0.8384], ["Al", 0.3346, 0.6982, 0.8901], ["Al", 0.4674, 0.1688, 0.6559], ["N", 0.1662, 0.8429, 0.6404], ["N", 0.6165, 0.5165, 0.8551], ["Al", 0.6662, 0.6753, 0.9466], ["N", 0.8385, 0.1745, 0.9597], ["Al", 0.6727, 0.1736, 0.9455], ["N", 0.0451, 0.285, 0.691], ["Al", 0.3398, 0.8454, 0.6565], ["Al", 0.6928, 0.7257, 0.7625], ["N", 0.8616, 0.9081, 0.8474], ["Al", 0.8326, 0.9843, 0.6526], ["Al", 0.0175, 0.8981, 0.83], ["N", 0.4909, 0.5016, 0.6404], ["O", 0.0021, 0.6808, 0.8674], ["N", 0.5735, 0.1229, 0.7618], ["Al", 0.8532, 0.3287, 0.7869], ["Al", 0.3614, 0.9525, 0.7589], ["Al", 0.5015, 0.3391, 0.948], ["N", 0.3667, 0.8717, 0.8581], ["Al", 0.8317, 0.5084, 0.9504], ["Al", 0.8212, 0.2378, 0.8788], ["Al", 0.7866, 0.5859, 0.7945], ["Al", 0.523, 0.0092, 0.8878], ["Al", 0.6526, 0.0136, 0.7777], ["O", 0.2157, 0.5486, 0.7306], ["N", 0.6301, 0.388, 0.7345], ["O", 0.258, 0.6354, 0.7844], ["Al", 0.6581, 0.5046, 0.6564], ["N", 0.8381, 0.1586, 0.6424], ["N", 0.73, 0.1399, 0.7054], ["N", 0.7131, 0.3858, 0.8012], ["O", 0.6701, 0.1669, 0.9069], ["N", 0.9204, 0.4205, 0.747], ["Al", 0.6508, 0.3636, 0.8425], ["N", 0.004, 0.5114, 0.9615], ["N", 0.1837, 0.845, 0.9625], ["N", 0.8264, 0.3992, 0.859], ["Al", 0.316, 0.3881, 0.9156], ["Al", 0.5041, 0.8391, 0.947], ["Al", 0.327, 0.3542, 0.6596], ["O", 0.1397, 0.5467, 0.8501], ["Al", 0.9233, 0.0557, 0.7719], ["Al", 0.8412, 0.0032, 0.946], ["N", 0.6548, 0.6474, 0.8014]]}, "structure_after_r2scan": {"lattice_angstrom": [[9.228, 5.328, 0.0], [-9.228, 5.328, 0.0], [0.0, 0.0, 45.472]], "sites_fractional": [["Si", 0.0001, 0.499, 0.6054], ["Si", 0.164, 0.8324, 0.6024], ["Si", 0.9993, 0.9987, 0.5998], ["Si", 0.1672, 0.3343, 0.6008], ["Si", 0.3355, 0.6711, 0.6025], ["Si", 0.3278, 0.167, 0.6024], ["Si", 0.4961, 0.4986, 0.6024], ["Si", 0.6622, 0.8275, 0.6016], ["Si", 0.501, 0.0019, 0.6034], ["Si", 0.6654, 0.3314, 0.6054], ["Si", 0.8331, 0.6666, 0.6059], ["Si", 0.8311, 0.1636, 0.603], ["C", 0.1656, 0.6658, 0.5894], ["C", 0.3327, 0.0009, 0.5892], ["C", 0.1644, 0.1668, 0.5876], ["C", 0.3321, 0.502, 0.5885], ["C", 0.5012, 0.8359, 0.5883], ["C", 0.4986, 0.3319, 0.5895], ["C", 0.6655, 0.6639, 0.5891], ["C", 0.8307, 0.9973, 0.5888], ["C", 0.6672, 0.1675, 0.5897], ["C", 0.8324, 0.4992, 0.5909], ["C", 0.9973, 0.8314, 0.5887], ["C", 0.998, 0.3314, 0.5895], ["Si", 0.1661, 0.6662, 0.5478], ["Si", 0.3335, 0.0003, 0.5476], ["Si", 0.1667, 0.1667, 0.5465], ["Si", 0.3333, 0.5009, 0.5471], ["Si", 0.5002, 0.8341, 0.5472], ["Si", 0.5004, 0.333, 0.5478], ["Si", 0.6667, 0.6658, 0.5476], ["Si", 0.8324, 0.9994, 0.547], ["Si", 0.6668, 0.1673, 0.5478], ["Si", 0.8329, 0.4999, 0.5486], ["Si", 0.9989, 0.8318, 0.5473], ["Si", 0.9992, 0.3334, 0.5476], ["C", 0.1667, 0.5, 0.5336], ["C", 0.3333, 0.8333, 0.5336], ["C", 0.1667, 1.0, 0.5336], ["C", 0.3333, 0.3333, 0.5336], ["C", 0.5, 0.6667, 0.5336], ["C", 0.5, 0.1667, 0.5336], ["C", 0.6667, 0.5, 0.5336], ["C", 0.8333, 0.8333, 0.5336], ["C", 0.6667, 1.0, 0.5336], ["C", 0.8333, 0.3333, 0.5336], ["C", 0.0, 0.6667, 0.5336], ["C", 0.0, 0.1667, 0.5336], ["Si", 0.1667, 0.5, 0.4919], ["Si", 0.3333, 0.8333, 0.4919], ["Si", 0.1667, 1.0, 0.4919], ["Si", 0.3333, 0.3333, 0.4919], ["Si", 0.5, 0.6667, 0.4919], ["Si", 0.5, 0.1667, 0.4919], ["Si", 0.6667, 0.5, 0.4919], ["Si", 0.8333, 0.8333, 0.4919], ["Si", 0.6667, 1.0, 0.4919], ["Si", 0.8333, 0.3333, 0.4919], ["Si", 0.0, 0.6667, 0.4919], ["Si", 0.0, 0.1667, 0.4919], ["C", 0.1667, 0.6667, 0.4781], ["C", 0.3333, 0.0, 0.4781], ["C", 0.1667, 0.1667, 0.4781], ["C", 0.3333, 0.5, 0.4781], ["C", 0.5, 0.8333, 0.4781], ["C", 0.5, 0.3333, 0.4781], ["C", 0.6667, 0.6667, 0.4781], ["C", 0.8333, 0.0, 0.4781], ["C", 0.6667, 0.1667, 0.4781], ["C", 0.8333, 0.5, 0.4781], ["C", 0.0, 0.8333, 0.4781], ["C", 0.0, 0.3333, 0.4781], ["Si", 0.1667, 0.6667, 0.4365], ["Si", 0.3333, 0.0, 0.4365], ["Si", 0.1667, 0.1667, 0.4365], ["Si", 0.3333, 0.5, 0.4365], ["Si", 0.5, 0.8333, 0.4365], ["Si", 0.5, 0.3333, 0.4365], ["Si", 0.6667, 0.6667, 0.4365], ["Si", 0.8333, 0.0, 0.4365], ["Si", 0.6667, 0.1667, 0.4365], ["Si", 0.8333, 0.5, 0.4365], ["Si", 0.0, 0.8333, 0.4365], ["Si", 0.0, 0.3333, 0.4365], ["C", 1.0, 0.5, 0.4228], ["C", 0.1667, 0.8333, 0.4228], ["C", 0.0, 0.0, 0.4228], ["C", 0.1667, 0.3333, 0.4228], ["C", 0.3333, 0.6667, 0.4228], ["C", 0.3333, 0.1667, 0.4228], ["C", 0.5, 0.5, 0.4228], ["C", 0.6667, 0.8333, 0.4228], ["C", 0.5, 1.0, 0.4228], ["C", 0.6667, 0.3333, 0.4228], ["C", 0.8333, 0.6667, 0.4228], ["C", 0.8333, 0.1667, 0.4228], ["Si", 1.0, 0.5, 0.3812], ["Si", 0.1667, 0.8333, 0.3812], ["Si", 0.0, 0.0, 0.3812], ["Si", 0.1667, 0.3333, 0.3812], ["Si", 0.3333, 0.6667, 0.3812], ["Si", 0.3333, 0.1667, 0.3812], ["Si", 0.5, 0.5, 0.3812], ["Si", 0.6667, 0.8333, 0.3812], ["Si", 0.5, 1.0, 0.3812], ["Si", 0.6667, 0.3333, 0.3812], ["Si", 0.8333, 0.6667, 0.3812], ["Si", 0.8333, 0.1667, 0.3812], ["C", 0.1667, 0.6667, 0.3673], ["C", 0.3333, 0.0, 0.3673], ["C", 0.1667, 0.1667, 0.3673], ["C", 0.3333, 0.5, 0.3673], ["C", 0.5, 0.8333, 0.3673], ["C", 0.5, 0.3333, 0.3673], ["C", 0.6667, 0.6667, 0.3673], ["C", 0.8333, 0.0, 0.3673], ["C", 0.6667, 0.1667, 0.3673], ["C", 0.8333, 0.5, 0.3673], ["C", 0.0, 0.8333, 0.3673], ["C", 0.0, 0.3333, 0.3673], ["H", 0.1667, 0.6667, 0.3438], ["H", 0.3333, 0.0, 0.3438], ["H", 0.1667, 0.1667, 0.3438], ["H", 0.3333, 0.5, 0.3438], ["H", 0.5, 0.8333, 0.3438], ["H", 0.5, 0.3333, 0.3438], ["H", 0.6667, 0.6667, 0.3438], ["H", 0.8333, 0.0, 0.3438], ["H", 0.6667, 0.1667, 0.3438], ["H", 0.8333, 0.5, 0.3438], ["H", 0.0, 0.8333, 0.3438], ["H", 0.0, 0.3333, 0.3438], ["Si", 0.0024, 0.5016, 0.0002], ["Si", 0.1684, 0.836, 0.9992], ["Si", 0.9997, 0.9994, 0.9992], ["Si", 0.1721, 0.3353, 0.996], ["Si", 0.3331, 0.668, 0.0004], ["Si", 0.3327, 0.1653, 0.0004], ["Si", 0.5022, 0.5022, 0.9991], ["Si", 0.6685, 0.8355, 0.0009], ["Si", 0.5011, 0.0013, 0.0002], ["Si", 0.6654, 0.331, 0.0007], ["Si", 0.8335, 0.6691, 0.0016], ["Si", 0.8364, 0.1676, 0.999], ["C", 0.1672, 0.6675, 0.0139], ["C", 0.335, 0.001, 0.0142], ["C", 0.1676, 0.1686, 0.013], ["C", 0.334, 0.5011, 0.0124], ["C", 0.5, 0.8338, 0.0138], ["C", 0.5, 0.3335, 0.0139], ["C", 0.6673, 0.6686, 0.0145], ["C", 0.8342, 0.0017, 0.014], ["C", 0.6691, 0.1667, 0.0138], ["C", 0.8338, 0.5001, 0.0137], ["C", 0.0011, 0.8339, 0.0138], ["C", 0.004, 0.3343, 0.0122], ["Si", 0.1666, 0.6667, 0.0553], ["Si", 0.3335, 0.0002, 0.0554], ["Si", 0.1667, 0.1675, 0.0548], ["Si", 0.3327, 0.4994, 0.0547], ["Si", 0.4998, 0.8334, 0.0555], ["Si", 0.4997, 0.3332, 0.0553], ["Si", 0.6666, 0.6671, 0.0556], ["Si", 0.8336, 0.0005, 0.0553], ["Si", 0.667, 0.1664, 0.0554], ["Si", 0.8334, 0.4999, 0.0555], ["Si", 0.0004, 0.8337, 0.0552], ["Si", 0.0013, 0.3332, 0.0546], ["C", 0.1667, 0.5, 0.0691], ["C", 0.3333, 0.8333, 0.0691], ["C", 0.1667, 1.0, 0.0691], ["C", 0.3333, 0.3333, 0.0691], ["C", 0.5, 0.6667, 0.0691], ["C", 0.5, 0.1667, 0.0691], ["C", 0.6667, 0.5, 0.0691], ["C", 0.8333, 0.8333, 0.0691], ["C", 0.6667, 1.0, 0.0691], ["C", 0.8333, 0.3333, 0.0691], ["C", 0.0, 0.6667, 0.0691], ["C", 0.0, 0.1667, 0.0691], ["Si", 0.1667, 0.5, 0.1107], ["Si", 0.3333, 0.8333, 0.1107], ["Si", 0.1667, 1.0, 0.1107], ["Si", 0.3333, 0.3333, 0.1107], ["Si", 0.5, 0.6667, 0.1107], ["Si", 0.5, 0.1667, 0.1107], ["Si", 0.6667, 0.5, 0.1107], ["Si", 0.8333, 0.8333, 0.1107], ["Si", 0.6667, 1.0, 0.1107], ["Si", 0.8333, 0.3333, 0.1107], ["Si", 0.0, 0.6667, 0.1107], ["Si", 0.0, 0.1667, 0.1107], ["C", 0.1667, 0.6667, 0.1246], ["C", 0.3333, 0.0, 0.1246], ["C", 0.1667, 0.1667, 0.1246], ["C", 0.3333, 0.5, 0.1246], ["C", 0.5, 0.8333, 0.1246], ["C", 0.5, 0.3333, 0.1246], ["C", 0.6667, 0.6667, 0.1246], ["C", 0.8333, 0.0, 0.1246], ["C", 0.6667, 0.1667, 0.1246], ["C", 0.8333, 0.5, 0.1246], ["C", 0.0, 0.8333, 0.1246], ["C", 0.0, 0.3333, 0.1246], ["Si", 0.1667, 0.6667, 0.1661], ["Si", 0.3333, 0.0, 0.1661], ["Si", 0.1667, 0.1667, 0.1661], ["Si", 0.3333, 0.5, 0.1661], ["Si", 0.5, 0.8333, 0.1661], ["Si", 0.5, 0.3333, 0.1661], ["Si", 0.6667, 0.6667, 0.1661], ["Si", 0.8333, 0.0, 0.1661], ["Si", 0.6667, 0.1667, 0.1661], ["Si", 0.8333, 0.5, 0.1661], ["Si", 0.0, 0.8333, 0.1661], ["Si", 0.0, 0.3333, 0.1661], ["C", 1.0, 0.5, 0.1798], ["C", 0.1667, 0.8333, 0.1798], ["C", 0.0, 0.0, 0.1798], ["C", 0.1667, 0.3333, 0.1798], ["C", 0.3333, 0.6667, 0.1798], ["C", 0.3333, 0.1667, 0.1798], ["C", 0.5, 0.5, 0.1798], ["C", 0.6667, 0.8333, 0.1798], ["C", 0.5, 1.0, 0.1798], ["C", 0.6667, 0.3333, 0.1798], ["C", 0.8333, 0.6667, 0.1798], ["C", 0.8333, 0.1667, 0.1798], ["Si", 1.0, 0.5, 0.2215], ["Si", 0.1667, 0.8333, 0.2215], ["Si", 0.0, 0.0, 0.2215], ["Si", 0.1667, 0.3333, 0.2215], ["Si", 0.3333, 0.6667, 0.2215], ["Si", 0.3333, 0.1667, 0.2215], ["Si", 0.5, 0.5, 0.2215], ["Si", 0.6667, 0.8333, 0.2215], ["Si", 0.5, 1.0, 0.2215], ["Si", 0.6667, 0.3333, 0.2215], ["Si", 0.8333, 0.6667, 0.2215], ["Si", 0.8333, 0.1667, 0.2215], ["C", 0.1667, 0.6667, 0.2354], ["C", 0.3333, 0.0, 0.2354], ["C", 0.1667, 0.1667, 0.2354], ["C", 0.3333, 0.5, 0.2354], ["C", 0.5, 0.8333, 0.2354], ["C", 0.5, 0.3333, 0.2354], ["C", 0.6667, 0.6667, 0.2354], ["C", 0.8333, 0.0, 0.2354], ["C", 0.6667, 0.1667, 0.2354], ["C", 0.8333, 0.5, 0.2354], ["C", 0.0, 0.8333, 0.2354], ["C", 0.0, 0.3333, 0.2354], ["H", 0.1667, 0.6667, 0.2589], ["H", 0.3333, 0.0, 0.2589], ["H", 0.1667, 0.1667, 0.2589], ["H", 0.3333, 0.5, 0.2589], ["H", 0.5, 0.8333, 0.2589], ["H", 0.5, 0.3333, 0.2589], ["H", 0.6667, 0.6667, 0.2589], ["H", 0.8333, 0.0, 0.2589], ["H", 0.6667, 0.1667, 0.2589], ["H", 0.8333, 0.5, 0.2589], ["H", 0.0, 0.8333, 0.2589], ["H", 0.0, 0.3333, 0.2589], ["Al", 0.0095, 0.7862, 0.7749], ["Al", 0.4298, 0.5122, 0.8545], ["N", 0.1692, 0.6826, 0.9066], ["N", 0.3331, 0.1631, 0.9617], ["Al", 0.0042, 0.3399, 0.9432], ["N", 0.9943, 0.0021, 0.9622], ["Al", 0.1641, 0.6776, 0.946], ["N", 0.9339, 0.6515, 0.6993], ["N", 0.6652, 0.0133, 0.8589], ["Al", 0.8229, 0.7266, 0.6839], ["N", 0.6663, 0.3282, 0.9618], ["Al", 0.4209, 0.699, 0.7677], ["N", 0.6303, 0.5925, 0.6898], ["O", 0.8506, 0.9182, 0.6878], ["O", 0.3334, 0.5415, 0.6838], ["N", 0.6458, 0.3163, 0.6447], ["Al", 0.1854, 0.4954, 0.8145], ["N", 0.9752, 0.3612, 0.9045], ["N", 0.5018, 0.8306, 0.9075], ["Al", 0.1151, 0.8029, 0.7127], ["O", 0.5134, 0.8419, 0.7995], ["Al", 0.5639, 0.275, 0.7721], ["N", 0.8285, 0.6592, 0.7571], ["O", 0.3622, 0.6998, 0.638], ["Al", 0.1649, 0.8026, 0.8766], ["Al", 0.2154, 0.3973, 0.7088], ["Al", 0.9404, 0.51, 0.8913], ["Al", 0.8236, 0.5179, 0.7315], ["N", 0.1276, 0.9897, 0.6964], ["Al", 0.0031, 0.0611, 0.8817], ["N", 0.6731, 0.6844, 0.9072], ["N", 0.0085, 0.4895, 0.6429], ["Al", 0.833, 0.0587, 0.8357], ["Al", 0.0371, 0.6508, 0.664], ["O", 0.5455, 0.7177, 0.8539], ["Al", 0.1058, 0.5688, 0.7565], ["N", 0.7215, 0.8971, 0.754], ["Al", 0.1475, 0.9899, 0.6557], ["O", 0.817, 0.6534, 0.9648], ["Al", 0.5966, 0.1828, 0.7222], ["N", 0.9773, 0.1952, 0.8598], ["Al", 0.3102, 0.1338, 0.7103], ["O", 0.8446, 0.9893, 0.907], ["O", 0.4039, 0.2811, 0.7849], ["O", 0.4631, 0.1766, 0.8547], ["N", 0.4581, 0.1199, 0.6939], ["Al", 0.6986, 0.6954, 0.839], ["Al", 0.5174, 0.4644, 0.7202], ["O", 0.0015, 0.4431, 0.8039], ["N", 0.1784, 0.1682, 0.9048], ["Al", 0.1559, 0.1446, 0.9459], ["Al", 0.6447, 0.5117, 0.895], ["Al", 0.6794, 0.1395, 0.6645], ["N", 0.0429, 0.9746, 0.7898], ["Al", 0.1047, 0.381, 0.8741], ["Al", 0.3357, 0.9989, 0.9465], ["N", 0.1684, 0.3276, 0.9561], ["Al", 0.5095, 0.6561, 0.6659], ["Al", 0.9662, 0.5405, 0.8352], ["Al", 0.9138, 0.2496, 0.7232], ["N", 0.3359, 0.3173, 0.7022], ["Al", 0.6207, 0.9183, 0.7198], ["N", 0.1448, 0.7704, 0.7522], ["Al", 0.4529, 0.4709, 0.7914], ["N", 0.1625, 0.9632, 0.8578], ["N", 0.9563, 0.6904, 0.8122], ["N", 0.4999, 0.0119, 0.6421], ["O", 0.9971, 0.997, 0.6371], ["Al", 0.2441, 0.0976, 0.782], ["O", 0.2965, 0.0675, 0.7467], ["N", 0.8199, 0.1183, 0.7967], ["N", 0.5059, 0.0028, 0.9613], ["Al", 0.332, 0.0012, 0.838], ["O", 0.8, 0.5083, 0.913], ["N", 0.2213, 0.7494, 0.6884], ["Al", 0.6721, 0.8392, 0.8895], ["N", 0.3071, 0.167, 0.6413], ["O", 0.6704, 0.8276, 0.6384], ["O", 0.3182, 0.9933, 0.7993], ["N", 0.6672, 0.8359, 0.9622], ["N", 0.4336, 0.8294, 0.7399], ["N", 0.0045, 0.1553, 0.7413], ["O", 0.3334, 0.6843, 0.9631], ["Al", 0.0126, 0.3279, 0.6552], ["Al", 0.0115, 0.0758, 0.7063], ["Al", 0.346, 0.1622, 0.8887], ["N", 0.4694, 0.3441, 0.9088], ["N", 0.3041, 0.4932, 0.8866], ["Al", 0.3364, 0.694, 0.7077], ["O", 0.1697, 0.3313, 0.6375], ["O", 0.3704, 0.0257, 0.9077], ["N", 0.5137, 0.5026, 0.9619], ["N", 0.327, 0.4538, 0.8205], ["N", 0.8317, 0.6602, 0.6439], ["O", 0.5252, 0.8025, 0.6892], ["N", 0.4848, 0.5673, 0.7535], ["Al", 0.5141, 0.8576, 0.8383], ["Al", 0.3287, 0.6847, 0.8904], ["Al", 0.4642, 0.1607, 0.656], ["N", 0.1637, 0.8359, 0.6403], ["N", 0.6067, 0.4995, 0.8551], ["Al", 0.6647, 0.6705, 0.9462], ["N", 0.8362, 0.1687, 0.9598], ["Al", 0.6706, 0.167, 0.9454], ["N", 0.038, 0.2709, 0.691], ["Al", 0.3363, 0.8372, 0.6566], ["Al", 0.6831, 0.7079, 0.7627], ["N", 0.8506, 0.8889, 0.847], ["Al", 0.8311, 0.9774, 0.6526], ["Al", 0.0068, 0.8784, 0.8298], ["N", 0.4891, 0.4952, 0.6402], ["O", 0.9906, 0.6593, 0.8668], ["N", 0.5645, 0.1046, 0.7616], ["Al", 0.8426, 0.3092, 0.7868], ["Al", 0.3535, 0.9346, 0.7591], ["Al", 0.4992, 0.334, 0.9483], ["N", 0.3594, 0.857, 0.8584], ["Al", 0.8292, 0.5029, 0.9502], ["Al", 0.8143, 0.2198, 0.8788], ["Al", 0.7769, 0.5679, 0.7944], ["Al", 0.5159, 0.9946, 0.888], ["Al", 0.6429, 0.9942, 0.7776], ["O", 0.2077, 0.5334, 0.7299], ["N", 0.6217, 0.37, 0.7342], ["O", 0.2469, 0.6134, 0.784], ["Al", 0.6555, 0.4963, 0.6563], ["N", 0.8359, 0.1519, 0.6421], ["N", 0.7217, 0.1238, 0.7051], ["N", 0.7034, 0.3679, 0.8011], ["O", 0.6654, 0.1518, 0.9069], ["N", 0.9119, 0.4038, 0.7469], ["Al", 0.6418, 0.3471, 0.8426], ["N", 0.0014, 0.5056, 0.9613], ["N", 0.1822, 0.8401, 0.9621], ["N", 0.8159, 0.3791, 0.8589], ["Al", 0.3104, 0.3764, 0.9153], ["Al", 0.5011, 0.8322, 0.9471], ["Al", 0.3244, 0.3476, 0.6596], ["O", 0.1307, 0.529, 0.8496], ["Al", 0.914, 0.0375, 0.7717], ["Al", 0.8383, 0.997, 0.946], ["N", 0.6447, 0.6288, 0.8014]]}, "definitions": "The barrier for holes is the channel's valence edge less the insulator's, and that for electrons is the insulator's conduction edge less the channel's. By our own rule, the glass's valence edge passes over one filled level for every 20 anions, which in oxides usually puts it 0.2 to 0.7 eV under the highest, and with nitrogen can put it further. Its conduction edge passes over up to as many empty levels that are spread over fewer than ten atoms.", "run_times": ["r²SCAN and HSE06 on the channel's crystal (8 atoms): 8 s on 16 vCPUs (Intel Xeon).", "melt, quench and vibrations of the glass with PET-MAD, 6 runs (135 atoms): 2,981 to 3,969 s each on 4 vCPUs (AMD EPYC).", "r²SCAN relaxation of the glass in the DFT code, 6 runs (135 atoms): 101 to 313 s each on 16 vCPUs (AMD EPYC, Intel Xeon).", "levels of the glass in the DFT code, once with HSE06 and twice with dielectric-dependent PBE0, 6 runs (135 atoms): 125 to 267 s each on 16 vCPUs (AMD EPYC).", "melt and quench of the insulator on the channel with PET-MAD, 10 runs (310 atoms): 708 to 1,739 s each on 16 vCPUs (AMD EPYC, Intel Xeon).", "r²SCAN relaxation of the stack in the DFT code, 10 runs (406 atoms): 131 to 366 s each on 16 vCPUs (AMD EPYC, Intel Xeon)."]}